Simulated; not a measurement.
{"formula": "Fr2MgFe(CN)6", "space_group": "Fm-3m", "property": "relaxed structure and formation energy", "method": {"name": "r²SCAN", "program": "dft", "known_error": "On compounds other than oxides and halides in our tests, it missed measured formation enthalpies by 0.06 eV per atom and volumes by 1.6% on average."}, "notes": ["DFT took every step of the relaxation. No distortion of lower symmetry was looked for, except any that an order of spins or orbitals brings, so the crystal may be unstable against one.", "The values with spin–orbit coupling rest on a further run, with no atom moved. All the others leave it out.", "The hull is built from a list of measured and predicted phases of these elements, in the same method. Most of those were relaxed by a learned potential and then loosely by DFT, which in a few left the potential's cell as it was.", "Our list of phases has no other structure of this formula, so none was compared.", "Nearly all the compounds of Fr from which the hull is built are copies of like elements' compounds, so a missing competing phase is likelier than usual.", "Francium has no stable isotope, so this crystal is radioactive.", "The gap in r²SCAN is typically 20 to 30% too narrow, by our tests."], "values": {"formation_energy_eV_per_atom": -0.399, "energy_above_hull_meV_per_atom": 0, "band_gap_eV": 4.63, "gap_is_direct": false, "least_direct_gap_eV": 4.75, "density_g_per_cm3": 4.02, "volume_Å3_per_atom": 17.62, "magnetic_order": "none", "formation_energy_with_spin_orbit_eV_per_atom": -0.398, "band_gap_with_spin_orbit_eV": 4.59, "least_direct_gap_with_spin_orbit_eV": 4.72, "dimensions_of_bonding": 3, "is_polar": false, "nearest_neighbours_Å": {"C–N": 1.17, "Fe–C": 1.88, "Mg–N": 2.16, "Fr–N": 3.71}, "neighbours": {"Fr": "12 N at 3.71 Å and 12 C at 3.75 Å", "Mg": "6 N at 2.16 Å [MgN₆ octahedron]", "Fe": "6 C at 1.88 Å [FeC₆ octahedron]", "C": "1 N at 1.17 Å, 1 Fe at 1.88 Å (N–C–Fe 180°) and 4 Fr at 3.75 Å", "N": "1 C at 1.17 Å, 1 Mg at 2.16 Å and 4 Fr at 3.71 Å"}, "lowest_mixture_of_other_formulas": [{"formula": "Fr2CN2", "space_group": "Immm", "share_of_atoms": 0.312, "formation_energy_eV_per_atom": -0.492, "structure_is_by_analogy": true}, {"formula": "MgCN2", "space_group": "R-3m", "share_of_atoms": 0.25, "formation_energy_eV_per_atom": -0.754, "structure_is_from": "the Materials Project"}, {"formula": "C", "share_of_atoms": 0.25}, {"formula": "FeN", "space_group": "F-43m", "share_of_atoms": 0.125, "formation_energy_eV_per_atom": -0.15, "structure_is_from": "the Materials Project"}, {"formula": "N2", "space_group": "Pa-3", "share_of_atoms": 0.062, "formation_energy_eV_per_atom": -0.016, "structure_is_from": "the Materials Project"}], "energy_above_that_mixture_meV_per_atom": -37}, "structure": {"cell": {"a": 10.409}, "sites": [["Fr", "8c", 0.25, 0.25, 0.25], ["Mg", "4a", 0, 0, 0], ["Fe", "4b", 0.5, 0.5, 0.5], ["C", "24e", 0.3193, 0, 0], ["N", "24e", 0.2071, 0, 0]], "relaxed_in": "r²SCAN", "before_relaxation": {"source": "a guess, made by putting other elements into another crystal's structure, with its cell estimated from like compounds, by learned potentials and a fit to DFT's volumes", "space_group": "Fm-3m", "cell": {"a": 10.566}, "sites": [["Fr", "8c", 0.25, 0.25, 0.25], ["Mg", "4a", 0, 0, 0], ["Fe", "4b", 0.5, 0.5, 0.5], ["C", "24e", 0.3197, 0, 0], ["N", "24e", 0.2077, 0, 0]]}}, "notes_on_the_results": {"notes": ["The formation energy is relative to bcc Fr (a calculated form, as the solid has never been made), hcp Mg, ferromagnetic bcc Fe, graphite and N₂ molecules.", "The relaxed crystal is itself among the listed phases, one built by analogy with a form of Cs₂MgFeC₆N₆.", "No moments survive from a start with parallel spins.", "The band gap is indirect, from X to Γ. The least direct gap lies at X."]}, "run_times": {"relaxation_and_ground_state": ["r²SCAN single point, 3 runs (16 atoms): from 3 s (3×3×3 k-mesh) to 21 s (3×3×3 k-mesh, spin-polarised) on 4 vCPUs, summing to 34 s.", "r²SCAN relaxation (16 atoms, 3×3×3 k-mesh, 5 steps): 13 s on 4 vCPUs (AMD EPYC).", "r²SCAN single point with band energies, 2 runs (16 atoms, 3×3×3 k-mesh): 6 s (bands at 21 k-points) and 8 s (bands at 5 k-points) on 4 vCPUs.", "r²SCAN+SOC single point with band energies (16 atoms, 3×3×3 k-mesh, bands at 8 k-points): 11 s on 16 vCPUs (AMD EPYC).", "Together these used 7.0 vCPU-minutes."]}}